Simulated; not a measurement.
{"material": "amorphous B₀.₉Al₀.₁O₁.₅ on 4H-SiC", "family": "amorphous insulators on GaN and silicon carbide", "design": {"channel": "4H-SiC", "host": "B", "guest": "Al", "share": 0.1, "nitrogen": 0}, "what": "band alignment of amorphous B₀.₉Al₀.₁O₁.₅ on 4H-SiC(0001)", "method": "The line-up is the mean of 10 stacks in r²SCAN, and the insulator's edges are the median of 6 vibrating cells in dielectric-dependent PBE0. All were quenched with the learned potential PET-MAD. The channel's edges are HSE06's, with spin–orbit coupling. The code is our DFT code, but for the channel's lattice and spin–orbit shift and the permittivity, which are VASP's. The interfaces are abrupt, with no interlayer. A stack has a gap if r²SCAN gives it over 0.3 eV at its one k-point. The others are averaged in, and the barriers are unsound if they are the majority. The optical permittivity is from r²SCAN in VASP.", "check_against_measurements": {"summary": "Barriers for holes were compared with 18 photoemission values from three groups, mostly of simple oxides on GaN. A change of insulator within one group's values was 0.63 eV off, against 1.03 eV for predicting no change, but among the metal oxides alone it was hardly better than predicting no change. Barriers for electrons failed the same check (1.6 eV off, no better than no change), and oxynitrides, the interface's own dipole and the other properties are unchecked.", "properties": {"barrier for holes": {"bar": "missed, with an error in a change of 0.63 eV, where 0.5 was allowed and predicting no change gives 1.03", "least_change_taken_as_resolved": "0.65 eV"}}, "failed": {"barrier for electrons": "an error in a change of 1.63 eV, against a bar of 0.50 and 1.60 for predicting no change"}}, "known_limit": "Against 12 measured cases on GaN and SiC, ten of this method's conduction edges were within about 0.8 eV, as often high as low. MgO's was about 3 eV too low, and that of an oxide of Al and Ti 1.5 eV too high. So a change in the barrier for electrons between insulators was no better than predicting none.", "caveats": ["By our own rule, a cell is partly crystallised if its cations' strongest Bragg peak is over half a perfect crystal's. Glassy ones have 0.15 to 0.4 of it, and some lie between.", "The hybrid's gaps of these glasses can miss those of real films by about 2 eV either way. Silica's is 9.9 eV against a measured 8.9 (Afanas'ev and Stesmans, 2000), and MgO's barriers on GaN are 2.3 eV for holes and 0.1 for electrons, against a measured 1.2 and 2.8 (Supardan and colleagues, 2019)."], "percent_of_stacks_with_a_gap": 90.0, "channel_gap_ev": 3.137, "values": {"electron_barrier_ev": 3.363, "hole_barrier_ev": 3.531, "insulator_gap_ev": 10.032, "density_g_cm3": 1.621, "optical_permittivity": 1.967}, "standard_errors_of_sampling": {"electron_barrier_ev": 0.256, "hole_barrier_ev": 0.32, "insulator_gap_ev": 0.179, "density_g_cm3": 0.038, "optical_permittivity": 0.021}, "partly_crystallised_but_counted_with_the_rest": {"stacks": "0 of 10", "cells_of_the_glass": "0 of 6"}, "definitions": "The barrier for holes is the channel's valence edge less the insulator's, and that for electrons is the insulator's conduction edge less the channel's. By our own rule, the glass's valence edge passes over one filled level for every 20 anions, which in oxides usually puts it 0.2 to 0.7 eV under the highest, and with nitrogen can put it further. Its conduction edge passes over up to as many empty levels that are spread over fewer than ten atoms.", "run_times": ["r²SCAN and HSE06 on the channel's crystal in our DFT code (8 atoms): 8 s on 16 vCPUs (Intel Xeon).", "melt, quench and vibrations of the glass with PET-MAD, 6 runs (130 atoms): 1,109 to 1,446 s each on 4 vCPUs (Intel Xeon).", "r²SCAN relaxation of the glass in our DFT code, 6 runs (130 atoms): 233 to 2,054 s each on 16 vCPUs (AMD EPYC, Intel Xeon).", "levels of the glass in our DFT code, once with HSE06 and twice with dielectric-dependent PBE0, 6 runs (130 atoms): 219 to 491 s each on 16 vCPUs (AMD EPYC, Intel Xeon).", "melt and quench of the insulator on the channel with PET-MAD, 10 runs (305 atoms): 777 to 4,238 s each on 16 vCPUs (AMD EPYC, Intel Xeon).", "r²SCAN relaxation of the stack in our DFT code, 10 runs (401 atoms): 244 to 392 s each on 16 vCPUs (AMD EPYC, Intel Xeon)."]}